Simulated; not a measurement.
{"formula": "Rb2YScTe4", "space_group": "P2/m", "property": "self-trapping of a carrier as a small polaron", "of": {"carrier": "electron"}, "method": {"name": "r²SCAN+rVV10 supercell at one k-point, searched from several distortions in PBEsol, with the carrier's self-interaction avoided by taking its energy from an orbital of the distorted, neutral cell and its forces from a run with a twentieth of it", "program": "VASP 6.6.1, with our DFT code for the permittivities", "known_error": "In 34 cases in oxides and halides, of which only three were free holes, it agreed with measurement on whether a carrier traps itself."}, "notes": ["A starting distortion around a single atom was calculated for Sc and Y, and for no other element.", "Only a few of the crystal's bonds and sites were distorted, so a trap elsewhere isn't ruled out.", "The values leave out spin–orbit coupling.", "The remaining notes are on the crystal's structure and ground state.", "The gap in r²SCAN+rVV10 is typically 20 to 30% too narrow, by our tests.", "With spin–orbit coupling a gap in r²SCAN+rVV10 is usually too narrow, so it needn't be nearer the real one than the gap without."], "values": {"trapping_energy_eV": 0.0}, "structure": {"cell": {"a": 7.622, "b": 4.396, "c": 8.789, "beta": 106.77}, "sites": [["Rb", "1a", 0, 0, 0], ["Rb", "1e", 0.5, 0.5, 0], ["Y", "1f", 0, 0.5, 0.5], ["Sc", "1g", 0.5, 0, 0.5], ["Te", "2m", 0.2433, 0, 0.6993], ["Te", "2n", 0.2786, 0.5, 0.306]], "relaxed_in": "r²SCAN+rVV10", "starting_structure": "a calculated one from the Alexandria database"}, "ground_state": {"method": "r²SCAN+rVV10", "program": "our DFT code", "energy_above_hull_meV_per_atom": 8, "magnetic_order": "none"}, "notes_on_the_results": {"notes": ["The supercell has 48 atoms, and its images lie 9.8 Å apart. In that cell, at one mean-value k-point, away from Γ, VASP relaxed two starting distortions with PBEsol, in which none bound the electron, and then the likeliest of them with r²SCAN+rVV10. In r²SCAN+rVV10, at that k-point, the undistorted cell's lowest empty orbital is 65% on Sc, 21% on Y and 10% on Te, counting only what lies within spheres about the atoms, which would miss much of it if it is s-like.", "No self-trapped electron was found. From the likeliest starting structure it spread too far to count as localised in both functionals, even when the forces that it exerts on the atoms were artificially increased. So the trapping energy is given as 0. A large polaron, wider than the cell, isn't ruled out."]}, "run_times": {"this_property": ["Our DFT code, r²SCAN single point, 2 runs (8 atoms): 12 s (36 k-points) and 16 s (140 k-points) on 4 vCPUs (Intel Xeon).", "Our DFT code, r²SCAN single point with band energies (8 atoms, 36 k-points, bands at 96 k-points): 5 s on 16 vCPUs (AMD EPYC).", "Our DFT code, r²SCAN single point with band energies (8 atoms, 36 k-points, bands at 21 k-points): 12 s on 4 vCPUs (Intel Xeon).", "Our DFT code, r²SCAN DFPT Γ-point phonons, permittivity and Born charges with their ground state (8 atoms, 80 k-points, further k-points of its own for the field's response): 43 s on 16 vCPUs (AMD EPYC).", "pydefect, finite-size charge corrections: 5 s on 4 vCPUs (AMD EPYC)."]}}